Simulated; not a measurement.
{"material": "amorphous Si₀.₆Ti₀.₄O₂ on GaN", "family": "amorphous insulators on GaN and silicon carbide", "design": {"channel": "GaN", "host": "Si", "guest": "Ti", "share": 0.4, "nitrogen": 0}, "what": "one periodic stack of amorphous Si₀.₆Ti₀.₄O₂ and GaN(0001), with two interfaces", "formula": "Ga120Ti16H18N120O89Si24", "method": "Quenched from the melt with the learned potential PET-MAD, and partly relaxed in r²SCAN with the channel's inner planes held. The barriers use this stack's line-up, HSE06 edges for the channel, and dielectric-dependent PBE0 edges for the vibrating glass. The channel is two mirrored halves, whose backs are capped with hydrogen and face each other across a gap.", "check_against_measurements": {"summary": "Barriers for holes were compared with 18 photoemission values from three groups, mostly of simple oxides on GaN. A change of insulator within one group's values was 0.63 eV off, against 1.03 eV for predicting no change, but among the metal oxides alone it was hardly better than predicting no change. Barriers for electrons failed the same check (1.6 eV off, no better than no change), and oxynitrides, the interface's own dipole and the other properties are unchecked.", "properties": {"barrier for holes": {"bar": "missed, with an error in a change of 0.63 eV, where 0.5 was allowed and predicting no change gives 1.03", "least_change_taken_as_resolved": "0.65 eV"}}, "failed": {"barrier for electrons": "an error in a change of 1.63 eV, against a bar of 0.50 and 1.60 for predicting no change"}}, "known_limit": "Against 12 measured cases on GaN and SiC, ten of this method's conduction edges were within about 0.8 eV, as often high as low. MgO's was about 3 eV too low, and that of an oxide of Al and Ti 1.5 eV too high. So a change in the barrier for electrons between insulators was no better than predicting none.", "caveats": ["By our own rule, a cell is partly crystallised if its cations' strongest Bragg peak is over half a perfect crystal's. Glassy ones have 0.15 to 0.4 of it, and some lie between.", "The hybrid's gaps of these glasses can miss those of real films by about 2 eV either way. Silica's is 9.9 eV against a measured 8.9 (Afanas'ev and Stesmans, 2000), and MgO's barriers on GaN are 2.3 eV for holes and 0.1 for electrons, against a measured 1.2 and 2.8 (Supardan and colleagues, 2019)."], "against_photoemission": "This very pair wasn't compared. In the check's SiO₂ on GaN, the barrier for holes is within 0.1 eV of the median of 2 series of measurements (whose values span 1.2 eV). This design may miss by another amount.", "quench_ps": 13.8, "partly_crystallised": false, "strongest_bragg_peak_of_the_cations": 0.254, "barriers_ev": {"electrons": 1.504, "holes": 2.406}, "r2scan_gap_at_one_k_point_ev": 0.754, "largest_force_left_ev_angstrom": 0.041, "structure_from_learned_potential": {"lattice_angstrom": [[9.567, 5.524, 0.0], [-9.567, 5.524, 0.0], [0.0, 0.0, 48.156]], "sites_fractional": [["Ga", 0.9935, 0.4927, 0.5825], ["Ga", 0.1597, 0.8289, 0.5822], ["Ga", 0.9953, 0.9939, 0.582], ["Ga", 0.1625, 0.3327, 0.582], ["Ga", 0.3289, 0.6663, 0.5788], ["Ga", 0.3285, 0.1716, 0.5832], ["Ga", 0.4929, 0.4991, 0.5785], ["Ga", 0.6624, 0.8331, 0.5801], ["Ga", 0.493, 0.9993, 0.5824], ["Ga", 0.6604, 0.3354, 0.5849], ["Ga", 0.8209, 0.6638, 0.5846], ["Ga", 0.8197, 0.1595, 0.5846], ["N", 0.1582, 0.6616, 0.5688], ["N", 0.3273, 0.0018, 0.5704], ["N", 0.1603, 0.1651, 0.5694], ["N", 0.3244, 0.4968, 0.5672], ["N", 0.4955, 0.8366, 0.5684], ["N", 0.496, 0.3326, 0.5689], ["N", 0.6616, 0.6656, 0.5672], ["N", 0.8312, 0.0007, 0.5696], ["N", 0.6584, 0.1676, 0.5701], ["N", 0.8285, 0.4997, 0.571], ["N", 0.9915, 0.8241, 0.5693], ["N", 0.9912, 0.3232, 0.5698], ["Ga", 0.1645, 0.6657, 0.5284], ["Ga", 0.3327, 0.0007, 0.5292], ["Ga", 0.1661, 0.1666, 0.5288], ["Ga", 0.3319, 0.499, 0.5274], ["Ga", 0.5001, 0.8345, 0.528], ["Ga", 0.5002, 0.3326, 0.5286], ["Ga", 0.6674, 0.6669, 0.5278], ["Ga", 0.834, 0.0013, 0.529], ["Ga", 0.6659, 0.1673, 0.5293], ["Ga", 0.8323, 0.5003, 0.5298], ["Ga", 0.9982, 0.8313, 0.5289], ["Ga", 0.9987, 0.3313, 0.5291], ["N", 0.0, 0.5, 0.5154], ["N", 0.1667, 0.8333, 0.5154], ["N", 0.0, 0.0, 0.5154], ["N", 0.1667, 0.3333, 0.5154], ["N", 0.3333, 0.6667, 0.5154], ["N", 0.3333, 0.1667, 0.5154], ["N", 0.5, 0.5, 0.5154], ["N", 0.6667, 0.8333, 0.5154], ["N", 0.5, 0.0, 0.5154], ["N", 0.6667, 0.3333, 0.5154], ["N", 0.8333, 0.6667, 0.5154], ["N", 0.8333, 0.1667, 0.5154], ["Ga", 0.0, 0.5, 0.4748], ["Ga", 0.1667, 0.8333, 0.4748], ["Ga", 0.0, 0.0, 0.4748], ["Ga", 0.1667, 0.3333, 0.4748], ["Ga", 0.3333, 0.6667, 0.4748], ["Ga", 0.3333, 0.1667, 0.4748], ["Ga", 0.5, 0.5, 0.4748], ["Ga", 0.6667, 0.8333, 0.4748], ["Ga", 0.5, 0.0, 0.4748], ["Ga", 0.6667, 0.3333, 0.4748], ["Ga", 0.8333, 0.6667, 0.4748], ["Ga", 0.8333, 0.1667, 0.4748], ["N", 0.1667, 0.6667, 0.4615], ["N", 0.3333, 1.0, 0.4615], ["N", 0.1667, 0.1667, 0.4615], ["N", 0.3333, 0.5, 0.4615], ["N", 0.5, 0.8333, 0.4615], ["N", 0.5, 0.3333, 0.4615], ["N", 0.6667, 0.6667, 0.4615], ["N", 0.8333, 1.0, 0.4615], ["N", 0.6667, 0.1667, 0.4615], ["N", 0.8333, 0.5, 0.4615], ["N", 0.0, 0.8333, 0.4615], ["N", 1.0, 0.3333, 0.4615], ["Ga", 0.1667, 0.6667, 0.4208], ["Ga", 0.3333, 1.0, 0.4208], ["Ga", 0.1667, 0.1667, 0.4208], ["Ga", 0.3333, 0.5, 0.4208], ["Ga", 0.5, 0.8333, 0.4208], ["Ga", 0.5, 0.3333, 0.4208], ["Ga", 0.6667, 0.6667, 0.4208], ["Ga", 0.8333, 1.0, 0.4208], ["Ga", 0.6667, 0.1667, 0.4208], ["Ga", 0.8333, 0.5, 0.4208], ["Ga", 0.0, 0.8333, 0.4208], ["Ga", 1.0, 0.3333, 0.4208], ["N", 0.0, 0.5, 0.4076], ["N", 0.1667, 0.8333, 0.4076], ["N", 0.0, 0.0, 0.4076], ["N", 0.1667, 0.3333, 0.4076], ["N", 0.3333, 0.6667, 0.4076], ["N", 0.3333, 0.1667, 0.4076], ["N", 0.5, 0.5, 0.4076], ["N", 0.6667, 0.8333, 0.4076], ["N", 0.5, 0.0, 0.4076], ["N", 0.6667, 0.3333, 0.4076], ["N", 0.8333, 0.6667, 0.4076], ["N", 0.8333, 0.1667, 0.4076], ["Ga", 0.0, 0.5, 0.3669], ["Ga", 0.1667, 0.8333, 0.3669], ["Ga", 0.0, 0.0, 0.3669], ["Ga", 0.1667, 0.3333, 0.3669], ["Ga", 0.3333, 0.6667, 0.3669], ["Ga", 0.3333, 0.1667, 0.3669], ["Ga", 0.5, 0.5, 0.3669], ["Ga", 0.6667, 0.8333, 0.3669], ["Ga", 0.5, 0.0, 0.3669], ["Ga", 0.6667, 0.3333, 0.3669], ["Ga", 0.8333, 0.6667, 0.3669], ["Ga", 0.8333, 0.1667, 0.3669], ["N", 0.1667, 0.6667, 0.3536], ["N", 0.3333, 1.0, 0.3536], ["N", 0.1667, 0.1667, 0.3536], ["N", 0.3333, 0.5, 0.3536], ["N", 0.5, 0.8333, 0.3536], ["N", 0.5, 0.3333, 0.3536], ["N", 0.6667, 0.6667, 0.3536], ["N", 0.8333, 1.0, 0.3536], ["N", 0.6667, 0.1667, 0.3536], ["N", 0.8333, 0.5, 0.3536], ["N", 0.0, 0.8333, 0.3536], ["N", 1.0, 0.3333, 0.3536], ["H", 0.3333, 1.0, 0.3324], ["H", 0.1667, 0.1667, 0.3324], ["H", 0.3333, 0.5, 0.3324], ["H", 0.5, 0.8333, 0.3324], ["H", 0.6667, 0.6667, 0.3324], ["H", 0.6667, 0.1667, 0.3324], ["H", 0.8333, 0.5, 0.3324], ["H", 0.0, 0.8333, 0.3324], ["H", 1.0, 0.3333, 0.3324], ["Ga", 0.0069, 0.5065, 1.0], ["Ga", 0.1665, 0.8373, 0.0003], ["Ga", 1.0, 0.9993, 0.0039], ["Ga", 0.1669, 0.3364, 0.0002], ["Ga", 0.335, 0.6721, 0.0009], ["Ga", 0.3351, 0.1673, 0.9996], ["Ga", 0.5019, 0.5053, 0.9954], ["Ga", 0.6675, 0.8365, 0.0001], ["Ga", 0.5026, 0.0074, 0.0004], ["Ga", 0.6839, 0.3352, 0.9964], ["Ga", 0.8297, 0.663, 0.0015], ["Ga", 0.8369, 0.1687, 0.0002], ["N", 0.1698, 0.6734, 0.0137], ["N", 0.333, 0.0013, 0.0143], ["N", 0.1687, 0.1694, 0.0132], ["N", 0.3384, 0.5027, 0.0132], ["N", 0.5024, 0.8393, 0.0129], ["N", 0.51, 0.3395, 0.009], ["N", 0.6623, 0.6668, 0.0127], ["N", 0.834, 0.0004, 0.015], ["N", 0.6723, 0.1695, 0.0138], ["N", 0.8377, 0.5011, 0.0139], ["N", 0.9966, 0.83, 0.0144], ["N", 0.0019, 0.337, 0.0135], ["Ga", 0.1669, 0.6674, 0.0538], ["Ga", 0.3332, 0.9999, 0.054], ["Ga", 0.1679, 0.168, 0.0539], ["Ga", 0.3351, 0.5004, 0.0533], ["Ga", 0.5006, 0.8345, 0.0535], ["Ga", 0.5031, 0.3356, 0.0518], ["Ga", 0.665, 0.6662, 0.0533], ["Ga", 0.8327, 0.0001, 0.0546], ["Ga", 0.6677, 0.1677, 0.0536], ["Ga", 0.8336, 0.4991, 0.0537], ["Ga", 0.9996, 0.832, 0.0545], ["Ga", 0.0, 0.3338, 0.0536], ["N", 0.0, 0.5, 0.0672], ["N", 0.1667, 0.8333, 0.0672], ["N", 0.0, 0.0, 0.0672], ["N", 0.1667, 0.3333, 0.0672], ["N", 0.3333, 0.6667, 0.0672], ["N", 0.3333, 0.1667, 0.0672], ["N", 0.5, 0.5, 0.0672], ["N", 0.6667, 0.8333, 0.0672], ["N", 0.5, 0.0, 0.0672], ["N", 0.6667, 0.3333, 0.0672], ["N", 0.8333, 0.6667, 0.0672], ["N", 0.8333, 0.1667, 0.0672], ["Ga", 0.0, 0.5, 0.1079], ["Ga", 0.1667, 0.8333, 0.1079], ["Ga", 0.0, 0.0, 0.1079], ["Ga", 0.1667, 0.3333, 0.1079], ["Ga", 0.3333, 0.6667, 0.1079], ["Ga", 0.3333, 0.1667, 0.1079], ["Ga", 0.5, 0.5, 0.1079], ["Ga", 0.6667, 0.8333, 0.1079], ["Ga", 0.5, 0.0, 0.1079], ["Ga", 0.6667, 0.3333, 0.1079], ["Ga", 0.8333, 0.6667, 0.1079], ["Ga", 0.8333, 0.1667, 0.1079], ["N", 0.1667, 0.6667, 0.1212], ["N", 0.3333, 1.0, 0.1212], ["N", 0.1667, 0.1667, 0.1212], ["N", 0.3333, 0.5, 0.1212], ["N", 0.5, 0.8333, 0.1212], ["N", 0.5, 0.3333, 0.1212], ["N", 0.6667, 0.6667, 0.1212], ["N", 0.8333, 1.0, 0.1212], ["N", 0.6667, 0.1667, 0.1212], ["N", 0.8333, 0.5, 0.1212], ["N", 0.0, 0.8333, 0.1212], ["N", 1.0, 0.3333, 0.1212], ["Ga", 0.1667, 0.6667, 0.1618], ["Ga", 0.3333, 1.0, 0.1618], ["Ga", 0.1667, 0.1667, 0.1618], ["Ga", 0.3333, 0.5, 0.1618], ["Ga", 0.5, 0.8333, 0.1618], ["Ga", 0.5, 0.3333, 0.1618], ["Ga", 0.6667, 0.6667, 0.1618], ["Ga", 0.8333, 1.0, 0.1618], ["Ga", 0.6667, 0.1667, 0.1618], ["Ga", 0.8333, 0.5, 0.1618], ["Ga", 0.0, 0.8333, 0.1618], ["Ga", 1.0, 0.3333, 0.1618], ["N", 0.0, 0.5, 0.1751], ["N", 0.1667, 0.8333, 0.1751], ["N", 0.0, 0.0, 0.1751], ["N", 0.1667, 0.3333, 0.1751], ["N", 0.3333, 0.6667, 0.1751], ["N", 0.3333, 0.1667, 0.1751], ["N", 0.5, 0.5, 0.1751], ["N", 0.6667, 0.8333, 0.1751], ["N", 0.5, 0.0, 0.1751], ["N", 0.6667, 0.3333, 0.1751], ["N", 0.8333, 0.6667, 0.1751], ["N", 0.8333, 0.1667, 0.1751], ["Ga", 0.0, 0.5, 0.2157], ["Ga", 0.1667, 0.8333, 0.2157], ["Ga", 0.0, 0.0, 0.2157], ["Ga", 0.1667, 0.3333, 0.2157], ["Ga", 0.3333, 0.6667, 0.2157], ["Ga", 0.3333, 0.1667, 0.2157], ["Ga", 0.5, 0.5, 0.2157], ["Ga", 0.6667, 0.8333, 0.2157], ["Ga", 0.5, 0.0, 0.2157], ["Ga", 0.6667, 0.3333, 0.2157], ["Ga", 0.8333, 0.6667, 0.2157], ["Ga", 0.8333, 0.1667, 0.2157], ["N", 0.1667, 0.6667, 0.229], ["N", 0.3333, 1.0, 0.229], ["N", 0.1667, 0.1667, 0.229], ["N", 0.3333, 0.5, 0.229], ["N", 0.5, 0.8333, 0.229], ["N", 0.5, 0.3333, 0.229], ["N", 0.6667, 0.6667, 0.229], ["N", 0.8333, 1.0, 0.229], ["N", 0.6667, 0.1667, 0.229], ["N", 0.8333, 0.5, 0.229], ["N", 0.0, 0.8333, 0.229], ["N", 1.0, 0.3333, 0.229], ["H", 0.3333, 1.0, 0.2502], ["H", 0.1667, 0.1667, 0.2502], ["H", 0.3333, 0.5, 0.2502], ["H", 0.5, 0.8333, 0.2502], ["H", 0.6667, 0.6667, 0.2502], ["H", 0.6667, 0.1667, 0.2502], ["H", 0.8333, 0.5, 0.2502], ["H", 0.0, 0.8333, 0.2502], ["H", 1.0, 0.3333, 0.2502], ["Ti", 0.9177, 0.508, 0.7271], ["O", 0.8312, 0.6136, 0.8088], ["O", 0.1731, 0.5297, 0.6614], ["Si", 0.508, 0.2897, 0.8963], ["O", 0.7152, 0.6564, 0.767], ["O", 0.9659, 0.8578, 0.7276], ["O", 0.9775, 0.1537, 0.8265], ["O", 0.3514, 0.3936, 0.6634], ["O", 0.5414, 0.6478, 0.6595], ["Ti", 0.075, 0.4567, 0.7766], ["O", 0.8667, 0.0016, 0.9196], ["O", 0.596, 0.924, 0.7179], ["Ti", 0.2218, 0.6628, 0.6891], ["Ti", 0.6396, 0.5669, 0.8042], ["Ti", 0.7751, 0.7651, 0.7391], ["Si", 0.0222, 0.0763, 0.906], ["O", 0.9541, 0.381, 0.915], ["O", 0.7621, 0.6503, 0.6218], ["O", 0.2788, 0.0061, 0.6578], ["Si", 0.3088, 0.5142, 0.9519], ["Si", 0.5563, 0.2654, 0.8114], ["O", 0.0245, 0.5283, 0.9622], ["Ti", 0.3364, 0.5422, 0.6403], ["O", 0.8897, 0.6049, 0.862], ["O", 0.6635, 0.3406, 0.882], ["O", 0.5545, 0.0326, 0.8846], ["O", 0.3298, 0.656, 0.6168], ["O", 0.8428, 0.6112, 0.7118], ["O", 0.0148, 0.9611, 0.6182], ["O", 0.3262, 0.6576, 0.9633], ["O", 0.101, 0.7156, 0.7056], ["O", 0.9944, 0.0345, 0.8739], ["O", 0.1344, 0.1426, 0.6599], ["Si", 0.8098, 0.6354, 0.9337], ["O", 0.32, 0.1416, 0.9624], ["O", 0.125, 0.2711, 0.7141], ["O", 0.5879, 0.6679, 0.8257], ["O", 0.9727, 0.9679, 0.9646], ["O", 0.6176, 0.9311, 0.6633], ["Si", 0.6299, 0.0541, 0.6436], ["O", 0.2423, 0.2996, 0.8143], ["O", 0.7628, 0.3279, 0.9621], ["O", 0.4736, 0.4566, 0.7838], ["O", 0.1008, 0.5631, 0.8766], ["O", 0.1438, 0.8588, 0.9632], ["O", 0.9575, 0.2456, 0.6695], ["O", 0.9829, 0.8253, 0.6734], ["Si", 0.9856, 0.2677, 0.703], ["O", 0.854, 0.3101, 0.8624], ["Ti", 0.8919, 0.9793, 0.8435], ["Si", 0.9397, 0.699, 0.8328], ["O", 0.3215, 0.8013, 0.6648], ["Si", 0.8382, 0.9945, 0.9526], ["O", 0.5222, 0.2497, 0.9276], ["O", 0.3746, 0.6656, 0.7017], ["O", 0.9369, 0.8467, 0.8342], ["O", 0.1861, 0.8251, 0.6198], ["O", 0.5145, 0.0613, 0.9645], ["Ti", 0.0966, 0.9679, 0.6501], ["O", 0.751, 0.1166, 0.6206], ["O", 0.0998, 0.7219, 0.8289], ["O", 0.3262, 0.2069, 0.6204], ["Ti", 0.9761, 0.4056, 0.6544], ["Ti", 0.5082, 0.4941, 0.6894], ["O", 0.6828, 0.6226, 0.9155], ["O", 0.6704, 0.3038, 0.7867], ["Si", 0.9807, 0.7642, 0.7039], ["O", 0.2979, 0.5181, 0.9168], ["O", 0.9442, 0.7818, 0.9264], ["O", 0.699, 0.9069, 0.8486], ["Si", 0.6305, 0.6694, 0.6291], ["Ti", 0.8945, 0.4709, 0.8824], ["Si", 0.2563, 0.2643, 0.6418], ["Ti", 0.2231, 0.7125, 0.8532], ["O", 0.7631, 0.3514, 0.7367], ["O", 0.2067, 0.4557, 0.7536], ["O", 0.5285, 0.6799, 0.88], ["O", 0.6522, 0.8141, 0.6174], ["O", 0.6964, 0.8604, 0.9622], ["O", 0.2793, 0.8683, 0.8728], ["O", 0.4565, 0.4014, 0.8929], ["Si", 0.7499, 0.262, 0.7649], ["O", 0.0215, 0.5701, 0.7583], ["O", 0.4872, 0.5334, 0.616], ["O", 0.5907, 0.4091, 0.8262], ["O", 0.1843, 0.3689, 0.9629], ["O", 0.8494, 0.1484, 0.7185], ["O", 0.5779, 0.1598, 0.8315], ["Si", 0.3937, 0.0015, 0.89], ["O", 0.3955, 0.4226, 0.7189], ["O", 0.9806, 0.4343, 0.6186], ["O", 0.6206, 0.1744, 0.6615], ["O", 0.642, 0.3447, 0.6222], ["Si", 0.3432, 0.3027, 0.7898], ["O", 0.8471, 0.5171, 0.9213], ["Ti", 0.127, 0.405, 0.8967], ["O", 0.7751, 0.6068, 0.9656], ["Si", 0.0615, 0.9105, 0.9445], ["O", 0.1559, 0.365, 0.8613], ["O", 0.9097, 0.3005, 0.7724], ["O", 0.2068, 0.3597, 0.6219], ["Si", 0.728, 0.026, 0.7374], ["O", 0.0107, 0.4313, 0.7058], ["O", 0.4719, 0.9799, 0.6243], ["Si", 0.3147, 0.9029, 0.6413], ["Ti", 0.5043, 0.5659, 0.9089], ["O", 0.6389, 0.6951, 0.7073], ["O", 0.4008, 0.1962, 0.7978], ["O", 0.8702, 0.1426, 0.9641], ["Si", 0.8956, 0.4263, 0.9432], ["O", 0.4041, 0.148, 0.8788], ["O", 0.2558, 0.2498, 0.7603], ["O", 0.3507, 0.9829, 0.9221], ["O", 0.1066, 0.4361, 0.8129], ["Si", 0.6669, 0.3383, 0.6548], ["Si", 0.2483, 0.3513, 0.7372], ["Si", 0.117, 0.31, 0.8295], ["O", 0.1251, 0.0298, 0.9204], ["Si", 0.5523, 0.7519, 0.8493], ["O", 0.6686, 0.0963, 0.7588], ["Si", 0.4247, 0.1057, 0.9458], ["Ti", 0.5573, 0.7988, 0.6917], ["O", 0.5907, 0.403, 0.675], ["Ti", 0.6646, 0.1901, 0.8643], ["O", 0.4628, 0.5214, 0.9548], ["O", 0.3982, 0.7391, 0.8426], ["O", 0.096, 0.2428, 0.9093], ["O", 0.7762, 0.9241, 0.7507], ["O", 0.8314, 0.4298, 0.6639]]}, "structure_after_r2scan": {"lattice_angstrom": [[9.567, 5.524, 0.0], [-9.567, 5.524, 0.0], [0.0, 0.0, 48.156]], "sites_fractional": [["Ga", 0.9969, 0.4928, 0.5828], ["Ga", 0.1641, 0.8306, 0.5829], ["Ga", 0.9985, 0.9936, 0.5827], ["Ga", 0.1653, 0.3316, 0.5822], ["Ga", 0.3323, 0.6662, 0.5793], ["Ga", 0.3318, 0.1708, 0.5831], ["Ga", 0.4963, 0.4991, 0.5782], ["Ga", 0.666, 0.8329, 0.5801], ["Ga", 0.4972, 0.9997, 0.5823], ["Ga", 0.664, 0.3348, 0.5851], ["Ga", 0.8254, 0.6635, 0.5845], ["Ga", 0.8241, 0.1596, 0.5843], ["N", 0.162, 0.663, 0.5694], ["N", 0.3312, 0.0016, 0.5704], ["N", 0.1634, 0.1648, 0.5695], ["N", 0.327, 0.4966, 0.5674], ["N", 0.4986, 0.8363, 0.5685], ["N", 0.4996, 0.3324, 0.569], ["N", 0.6655, 0.6656, 0.5671], ["N", 0.8347, 0.0004, 0.5696], ["N", 0.662, 0.1674, 0.5702], ["N", 0.8318, 0.499, 0.571], ["N", 0.9957, 0.8246, 0.5696], ["N", 0.9947, 0.3239, 0.5699], ["Ga", 0.165, 0.6661, 0.5287], ["Ga", 0.3332, 0.0005, 0.5291], ["Ga", 0.1662, 0.1665, 0.5289], ["Ga", 0.3319, 0.499, 0.5275], ["Ga", 0.5003, 0.8344, 0.528], ["Ga", 0.5005, 0.3324, 0.5286], ["Ga", 0.6679, 0.667, 0.5277], ["Ga", 0.8346, 0.0012, 0.5289], ["Ga", 0.6664, 0.1675, 0.5293], ["Ga", 0.8327, 0.5003, 0.5298], ["Ga", 0.9988, 0.8313, 0.5291], ["Ga", 0.9992, 0.3315, 0.5291], ["N", 0.0, 0.5, 0.5154], ["N", 0.1667, 0.8333, 0.5154], ["N", 0.0, 0.0, 0.5154], ["N", 0.1667, 0.3333, 0.5154], ["N", 0.3333, 0.6667, 0.5154], ["N", 0.3333, 0.1667, 0.5154], ["N", 0.5, 0.5, 0.5154], ["N", 0.6667, 0.8333, 0.5154], ["N", 0.5, 0.0, 0.5154], ["N", 0.6667, 0.3333, 0.5154], ["N", 0.8333, 0.6667, 0.5154], ["N", 0.8333, 0.1667, 0.5154], ["Ga", 0.0, 0.5, 0.4748], ["Ga", 0.1667, 0.8333, 0.4748], ["Ga", 0.0, 0.0, 0.4748], ["Ga", 0.1667, 0.3333, 0.4748], ["Ga", 0.3333, 0.6667, 0.4748], ["Ga", 0.3333, 0.1667, 0.4748], ["Ga", 0.5, 0.5, 0.4748], ["Ga", 0.6667, 0.8333, 0.4748], ["Ga", 0.5, 0.0, 0.4748], ["Ga", 0.6667, 0.3333, 0.4748], ["Ga", 0.8333, 0.6667, 0.4748], ["Ga", 0.8333, 0.1667, 0.4748], ["N", 0.1667, 0.6667, 0.4615], ["N", 0.3333, 1.0, 0.4615], ["N", 0.1667, 0.1667, 0.4615], ["N", 0.3333, 0.5, 0.4615], ["N", 0.5, 0.8333, 0.4615], ["N", 0.5, 0.3333, 0.4615], ["N", 0.6667, 0.6667, 0.4615], ["N", 0.8333, 1.0, 0.4615], ["N", 0.6667, 0.1667, 0.4615], ["N", 0.8333, 0.5, 0.4615], ["N", 0.0, 0.8333, 0.4615], ["N", 1.0, 0.3333, 0.4615], ["Ga", 0.1667, 0.6667, 0.4208], ["Ga", 0.3333, 1.0, 0.4208], ["Ga", 0.1667, 0.1667, 0.4208], ["Ga", 0.3333, 0.5, 0.4208], ["Ga", 0.5, 0.8333, 0.4208], ["Ga", 0.5, 0.3333, 0.4208], ["Ga", 0.6667, 0.6667, 0.4208], ["Ga", 0.8333, 1.0, 0.4208], ["Ga", 0.6667, 0.1667, 0.4208], ["Ga", 0.8333, 0.5, 0.4208], ["Ga", 0.0, 0.8333, 0.4208], ["Ga", 1.0, 0.3333, 0.4208], ["N", 0.0, 0.5, 0.4076], ["N", 0.1667, 0.8333, 0.4076], ["N", 0.0, 0.0, 0.4076], ["N", 0.1667, 0.3333, 0.4076], ["N", 0.3333, 0.6667, 0.4076], ["N", 0.3333, 0.1667, 0.4076], ["N", 0.5, 0.5, 0.4076], ["N", 0.6667, 0.8333, 0.4076], ["N", 0.5, 0.0, 0.4076], ["N", 0.6667, 0.3333, 0.4076], ["N", 0.8333, 0.6667, 0.4076], ["N", 0.8333, 0.1667, 0.4076], ["Ga", 0.0, 0.5, 0.3669], ["Ga", 0.1667, 0.8333, 0.3669], ["Ga", 0.0, 0.0, 0.3669], ["Ga", 0.1667, 0.3333, 0.3669], ["Ga", 0.3333, 0.6667, 0.3669], ["Ga", 0.3333, 0.1667, 0.3669], ["Ga", 0.5, 0.5, 0.3669], ["Ga", 0.6667, 0.8333, 0.3669], ["Ga", 0.5, 0.0, 0.3669], ["Ga", 0.6667, 0.3333, 0.3669], ["Ga", 0.8333, 0.6667, 0.3669], ["Ga", 0.8333, 0.1667, 0.3669], ["N", 0.1667, 0.6667, 0.3536], ["N", 0.3333, 1.0, 0.3536], ["N", 0.1667, 0.1667, 0.3536], ["N", 0.3333, 0.5, 0.3536], ["N", 0.5, 0.8333, 0.3536], ["N", 0.5, 0.3333, 0.3536], ["N", 0.6667, 0.6667, 0.3536], ["N", 0.8333, 1.0, 0.3536], ["N", 0.6667, 0.1667, 0.3536], ["N", 0.8333, 0.5, 0.3536], ["N", 0.0, 0.8333, 0.3536], ["N", 1.0, 0.3333, 0.3536], ["H", 0.3333, 1.0, 0.3324], ["H", 0.1667, 0.1667, 0.3324], ["H", 0.3333, 0.5, 0.3324], ["H", 0.5, 0.8333, 0.3324], ["H", 0.6667, 0.6667, 0.3324], ["H", 0.6667, 0.1667, 0.3324], ["H", 0.8333, 0.5, 0.3324], ["H", 0.0, 0.8333, 0.3324], ["H", 1.0, 0.3333, 0.3324], ["Ga", 0.0073, 0.5065, 0.0003], ["Ga", 0.167, 0.8379, 0.0003], ["Ga", 0.0006, 0.9993, 0.004], ["Ga", 0.1677, 0.3362, 0.0002], ["Ga", 0.3354, 0.6712, 0.0005], ["Ga", 0.3366, 0.1674, 0.9994], ["Ga", 0.5026, 0.5045, 0.9959], ["Ga", 0.6681, 0.8363, 0.0004], ["Ga", 0.5034, 0.0073, 0.0006], ["Ga", 0.6857, 0.336, 0.9966], ["Ga", 0.8304, 0.6634, 0.0018], ["Ga", 0.8378, 0.1687, 0.0005], ["N", 0.1711, 0.674, 0.0135], ["N", 0.3339, 0.0016, 0.0142], ["N", 0.1701, 0.1692, 0.013], ["N", 0.3391, 0.5025, 0.0132], ["N", 0.5025, 0.8387, 0.0128], ["N", 0.511, 0.3392, 0.0091], ["N", 0.6631, 0.6667, 0.0128], ["N", 0.8349, 0.0005, 0.0151], ["N", 0.673, 0.1698, 0.0138], ["N", 0.8387, 0.5016, 0.014], ["N", 0.9975, 0.8305, 0.0144], ["N", 0.0031, 0.3371, 0.0135], ["Ga", 0.1671, 0.6677, 0.0538], ["Ga", 0.3333, 1.0, 0.054], ["Ga", 0.1681, 0.168, 0.0538], ["Ga", 0.335, 0.5004, 0.0534], ["Ga", 0.5003, 0.8344, 0.0535], ["Ga", 0.5031, 0.3355, 0.0519], ["Ga", 0.6649, 0.6661, 0.0534], ["Ga", 0.8327, 0.0001, 0.0547], ["Ga", 0.6678, 0.1677, 0.0537], ["Ga", 0.8336, 0.4991, 0.0538], ["Ga", 0.9996, 0.832, 0.0545], ["Ga", 0.0002, 0.3338, 0.0537], ["N", 0.0, 0.5, 0.0672], ["N", 0.1667, 0.8333, 0.0672], ["N", 0.0, 0.0, 0.0672], ["N", 0.1667, 0.3333, 0.0672], ["N", 0.3333, 0.6667, 0.0672], ["N", 0.3333, 0.1667, 0.0672], ["N", 0.5, 0.5, 0.0672], ["N", 0.6667, 0.8333, 0.0672], ["N", 0.5, 0.0, 0.0672], ["N", 0.6667, 0.3333, 0.0672], ["N", 0.8333, 0.6667, 0.0672], ["N", 0.8333, 0.1667, 0.0672], ["Ga", 0.0, 0.5, 0.1079], ["Ga", 0.1667, 0.8333, 0.1079], ["Ga", 0.0, 0.0, 0.1079], ["Ga", 0.1667, 0.3333, 0.1079], ["Ga", 0.3333, 0.6667, 0.1079], ["Ga", 0.3333, 0.1667, 0.1079], ["Ga", 0.5, 0.5, 0.1079], ["Ga", 0.6667, 0.8333, 0.1079], ["Ga", 0.5, 0.0, 0.1079], ["Ga", 0.6667, 0.3333, 0.1079], ["Ga", 0.8333, 0.6667, 0.1079], ["Ga", 0.8333, 0.1667, 0.1079], ["N", 0.1667, 0.6667, 0.1212], ["N", 0.3333, 1.0, 0.1212], ["N", 0.1667, 0.1667, 0.1212], ["N", 0.3333, 0.5, 0.1212], ["N", 0.5, 0.8333, 0.1212], ["N", 0.5, 0.3333, 0.1212], ["N", 0.6667, 0.6667, 0.1212], ["N", 0.8333, 1.0, 0.1212], ["N", 0.6667, 0.1667, 0.1212], ["N", 0.8333, 0.5, 0.1212], ["N", 0.0, 0.8333, 0.1212], ["N", 1.0, 0.3333, 0.1212], ["Ga", 0.1667, 0.6667, 0.1618], ["Ga", 0.3333, 1.0, 0.1618], ["Ga", 0.1667, 0.1667, 0.1618], ["Ga", 0.3333, 0.5, 0.1618], ["Ga", 0.5, 0.8333, 0.1618], ["Ga", 0.5, 0.3333, 0.1618], ["Ga", 0.6667, 0.6667, 0.1618], ["Ga", 0.8333, 1.0, 0.1618], ["Ga", 0.6667, 0.1667, 0.1618], ["Ga", 0.8333, 0.5, 0.1618], ["Ga", 0.0, 0.8333, 0.1618], ["Ga", 1.0, 0.3333, 0.1618], ["N", 0.0, 0.5, 0.1751], ["N", 0.1667, 0.8333, 0.1751], ["N", 0.0, 0.0, 0.1751], ["N", 0.1667, 0.3333, 0.1751], ["N", 0.3333, 0.6667, 0.1751], ["N", 0.3333, 0.1667, 0.1751], ["N", 0.5, 0.5, 0.1751], ["N", 0.6667, 0.8333, 0.1751], ["N", 0.5, 0.0, 0.1751], ["N", 0.6667, 0.3333, 0.1751], ["N", 0.8333, 0.6667, 0.1751], ["N", 0.8333, 0.1667, 0.1751], ["Ga", 0.0, 0.5, 0.2157], ["Ga", 0.1667, 0.8333, 0.2157], ["Ga", 0.0, 0.0, 0.2157], ["Ga", 0.1667, 0.3333, 0.2157], ["Ga", 0.3333, 0.6667, 0.2157], ["Ga", 0.3333, 0.1667, 0.2157], ["Ga", 0.5, 0.5, 0.2157], ["Ga", 0.6667, 0.8333, 0.2157], ["Ga", 0.5, 0.0, 0.2157], ["Ga", 0.6667, 0.3333, 0.2157], ["Ga", 0.8333, 0.6667, 0.2157], ["Ga", 0.8333, 0.1667, 0.2157], ["N", 0.1667, 0.6667, 0.229], ["N", 0.3333, 1.0, 0.229], ["N", 0.1667, 0.1667, 0.229], ["N", 0.3333, 0.5, 0.229], ["N", 0.5, 0.8333, 0.229], ["N", 0.5, 0.3333, 0.229], ["N", 0.6667, 0.6667, 0.229], ["N", 0.8333, 1.0, 0.229], ["N", 0.6667, 0.1667, 0.229], ["N", 0.8333, 0.5, 0.229], ["N", 0.0, 0.8333, 0.229], ["N", 1.0, 0.3333, 0.229], ["H", 0.3333, 1.0, 0.2502], ["H", 0.1667, 0.1667, 0.2502], ["H", 0.3333, 0.5, 0.2502], ["H", 0.5, 0.8333, 0.2502], ["H", 0.6667, 0.6667, 0.2502], ["H", 0.6667, 0.1667, 0.2502], ["H", 0.8333, 0.5, 0.2502], ["H", 0.0, 0.8333, 0.2502], ["H", 1.0, 0.3333, 0.2502], ["Ti", 0.9273, 0.4977, 0.7258], ["O", 0.839, 0.6029, 0.8095], ["O", 0.186, 0.5262, 0.662], ["Si", 0.5192, 0.2917, 0.8961], ["O", 0.7276, 0.6426, 0.7658], ["O", 0.9824, 0.8511, 0.7278], ["O", 0.9864, 0.1475, 0.8259], ["O", 0.3609, 0.3913, 0.6629], ["O", 0.5505, 0.6443, 0.6591], ["Ti", 0.0866, 0.445, 0.7749], ["O", 0.8632, 0.999, 0.9197], ["O", 0.6078, 0.9134, 0.7172], ["Ti", 0.2387, 0.6632, 0.6886], ["Ti", 0.6481, 0.5498, 0.8036], ["Ti", 0.7883, 0.7512, 0.7381], ["Si", 0.0168, 0.0722, 0.9055], ["O", 0.9613, 0.3873, 0.9146], ["O", 0.7703, 0.6496, 0.622], ["O", 0.2972, 0.0101, 0.66], ["Si", 0.3095, 0.5099, 0.9513], ["Si", 0.5649, 0.2475, 0.8096], ["O", 0.0272, 0.5281, 0.9626], ["Ti", 0.3435, 0.5376, 0.6397], ["O", 0.9024, 0.6098, 0.8627], ["O", 0.6765, 0.3513, 0.8827], ["O", 0.5725, 0.0302, 0.8852], ["O", 0.3368, 0.6556, 0.6173], ["O", 0.8557, 0.6079, 0.7113], ["O", 0.0196, 0.9622, 0.6188], ["O", 0.3275, 0.6534, 0.9629], ["O", 0.1129, 0.7064, 0.7054], ["O", 0.9872, 0.0208, 0.8739], ["O", 0.1463, 0.137, 0.6607], ["Si", 0.8129, 0.6368, 0.9336], ["O", 0.3261, 0.1428, 0.962], ["O", 0.1365, 0.26, 0.7129], ["O", 0.5903, 0.6443, 0.8255], ["O", 0.9719, 0.9688, 0.9646], ["O", 0.6332, 0.9319, 0.6629], ["Si", 0.643, 0.0545, 0.6435], ["O", 0.252, 0.2842, 0.8132], ["O", 0.7659, 0.3312, 0.962], ["O", 0.4841, 0.439, 0.7826], ["O", 0.1101, 0.5585, 0.8754], ["O", 0.1445, 0.8629, 0.9632], ["O", 0.9699, 0.2404, 0.6683], ["O", 0.0018, 0.8228, 0.6731], ["Si", 0.9971, 0.2568, 0.7019], ["O", 0.8531, 0.3066, 0.863], ["Ti", 0.8972, 0.9703, 0.8419], ["Si", 0.9508, 0.6951, 0.8327], ["O", 0.3363, 0.8014, 0.6642], ["Si", 0.8363, 0.9938, 0.9526], ["O", 0.5282, 0.2485, 0.9273], ["O", 0.3887, 0.6611, 0.7013], ["O", 0.95, 0.8436, 0.8328], ["O", 0.1968, 0.8406, 0.621], ["O", 0.5147, 0.0565, 0.9644], ["Ti", 0.1126, 0.9647, 0.6492], ["O", 0.7652, 0.1213, 0.6209], ["O", 0.1098, 0.7168, 0.8284], ["O", 0.33, 0.1984, 0.6206], ["Ti", 0.9881, 0.4033, 0.6546], ["Ti", 0.5198, 0.4908, 0.6893], ["O", 0.6819, 0.6147, 0.9155], ["O", 0.6827, 0.2895, 0.7856], ["Si", 0.9964, 0.7597, 0.7036], ["O", 0.2986, 0.5122, 0.9161], ["O", 0.9442, 0.785, 0.9261], ["O", 0.7036, 0.889, 0.8462], ["Si", 0.6375, 0.6673, 0.6286], ["Ti", 0.8954, 0.4682, 0.8827], ["Si", 0.2634, 0.2597, 0.6421], ["Ti", 0.2333, 0.7061, 0.8523], ["O", 0.7744, 0.339, 0.7355], ["O", 0.2202, 0.4455, 0.7523], ["O", 0.5306, 0.6713, 0.8791], ["O", 0.6577, 0.8117, 0.6173], ["O", 0.6955, 0.8595, 0.9626], ["O", 0.2971, 0.8634, 0.8724], ["O", 0.4543, 0.3918, 0.8927], ["Si", 0.7626, 0.2494, 0.7635], ["O", 0.0272, 0.5565, 0.7572], ["O", 0.4945, 0.5304, 0.6158], ["O", 0.5994, 0.3899, 0.8252], ["O", 0.1856, 0.3654, 0.9628], ["O", 0.8629, 0.1346, 0.7174], ["O", 0.5862, 0.1435, 0.8302], ["Si", 0.4103, 0.9968, 0.8896], ["O", 0.4079, 0.4142, 0.7185], ["O", 0.9958, 0.4421, 0.6191], ["O", 0.6332, 0.1724, 0.6621], ["O", 0.6535, 0.3433, 0.6227], ["Si", 0.3518, 0.2861, 0.7884], ["O", 0.8542, 0.5214, 0.9215], ["Ti", 0.1324, 0.4046, 0.8945], ["O", 0.7804, 0.6114, 0.9657], ["Si", 0.0615, 0.9132, 0.9443], ["O", 0.169, 0.3603, 0.8597], ["O", 0.9222, 0.2876, 0.7712], ["O", 0.2125, 0.3547, 0.6222], ["Si", 0.7418, 0.013, 0.7365], ["O", 0.0201, 0.418, 0.7056], ["O", 0.4843, 0.9824, 0.6245], ["Si", 0.3302, 0.9093, 0.6421], ["Ti", 0.5043, 0.5589, 0.9084], ["O", 0.6486, 0.6859, 0.7063], ["O", 0.4093, 0.1792, 0.7961], ["O", 0.8673, 0.1415, 0.9642], ["Si", 0.9001, 0.428, 0.9432], ["O", 0.4351, 0.1488, 0.8769], ["O", 0.2632, 0.235, 0.759], ["O", 0.3576, 0.9848, 0.9209], ["O", 0.1194, 0.426, 0.811], ["Si", 0.6791, 0.3357, 0.6551], ["Si", 0.2589, 0.339, 0.7361], ["Si", 0.1291, 0.3005, 0.8282], ["O", 0.1248, 0.0334, 0.9204], ["Si", 0.5566, 0.7363, 0.8477], ["O", 0.6832, 0.0834, 0.758], ["Si", 0.4288, 0.1048, 0.9454], ["Ti", 0.5701, 0.7936, 0.6902], ["O", 0.6018, 0.3988, 0.6753], ["Ti", 0.6627, 0.19, 0.8642], ["O", 0.4633, 0.5174, 0.9542], ["O", 0.4047, 0.7264, 0.8407], ["O", 0.0871, 0.2387, 0.9078], ["O", 0.7867, 0.909, 0.7499], ["O", 0.843, 0.4262, 0.6649]]}, "definitions": "The barrier for holes is the channel's valence edge less the insulator's, and that for electrons is the insulator's conduction edge less the channel's. By our own rule, the glass's valence edge passes over one filled level for every 20 anions, which in oxides usually puts it 0.2 to 0.7 eV under the highest, and with nitrogen can put it further. Its conduction edge passes over up to as many empty levels that are spread over fewer than ten atoms.", "run_times": ["r²SCAN and HSE06 on the channel's crystal (4 atoms): 11 s on 16 vCPUs (Intel Xeon).", "melt, quench and vibrations of the glass with PET-MAD, 6 runs (111 atoms): 844 to 1,694 s each on 4 vCPUs (AMD EPYC, Intel Xeon).", "r²SCAN relaxation of the glass in the DFT code, 6 runs (111 atoms): 128 to 650 s each on 16 vCPUs (AMD EPYC).", "levels of the glass in the DFT code, once with HSE06 and twice with dielectric-dependent PBE0, 6 runs (111 atoms): 292 to 588 s each on 16 vCPUs (AMD EPYC, Intel Xeon).", "melt and quench of the insulator on the channel with PET-MAD, 10 runs (297 atoms): 1,269 to 1,766 s each on 16 vCPUs (AMD EPYC).", "r²SCAN relaxation of the stack in the DFT code, 10 runs (387 atoms): 393 to 1,180 s each on 16 vCPUs (AMD EPYC, Intel Xeon)."]}